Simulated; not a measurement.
{"formula": "Cu2SbTe", "space_group": "P-6m2", "property": "Bader charges", "method": {"name": "r²SCAN, with Bader's analysis of the density", "program": "our DFT code", "known_error": "In our tests on over 100 crystals, our DFT code's and VASP's mean charges of an element differed by 0.01 e in the median, and by about 0.3 e at most, in perchlorates, where our DFT code's match a calculation with all the electrons."}, "notes": ["A Bader charge is not an oxidation state: in a salt it's usually smaller, and in an alloy it also counts how the atoms share the space.", "Our own script averages the atoms' charges, and gives any maximum of the density on a bond between two like atoms of a non-metal or metalloid to those atoms.", "Electrons between the atoms, as in an electride, count as an atom's unless the density has a maximum there.", "The values leave out spin–orbit coupling."], "values": {"mean_charges_e": {"Cu": 0.1, "Sb": 0.08, "Te": -0.28}, "mean_basin_volumes_Å3": {"Cu": 13.4, "Sb": 25.3, "Te": 27.7}}, "structure": {"cell": {"a": 4.185, "c": 5.26}, "sites": [["Cu", "2g", 0, 0, 0.2422], ["Sb", "1c", "1/3", "2/3", 0], ["Te", "1f", "2/3", "1/3", 0.5]], "relaxed_in": "r²SCAN", "starting_structure": "a calculated one from the Alexandria database"}, "ground_state": {"method": "r²SCAN", "program": "our DFT code", "energy_above_hull_meV_per_atom": 103, "magnetic_order": "none"}, "run_times": {"this_property": ["Our DFT code, r²SCAN single point with Bader charges (4 atoms, 3,328 k-points): 20 s on 4 vCPUs (AMD EPYC)."]}}